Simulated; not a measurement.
{"formula": "CsFe2F6", "space_group": "Pnma", "property": "a calculation that gave no result", "of": {"calculation": "the phonons' Boltzmann equation", "settings": {"functional": "r2SCAN+U", "temperature": 300, "grain": 100}}, "method": {"name": "the phonons' Boltzmann equation, for the crystal as relaxed in r²SCAN+U (U = 2.5 eV on Fe)", "program": "dft"}, "notes": ["The remaining notes are on the crystal's structure and ground state.", "In our tests on five chlorides and bromides, the gap in r²SCAN with a U was up to 1.5 eV too narrow. We have tested no fluoride, whose gap may be several eV too narrow.", "r²SCAN+U can choose the wrong magnetic order, or give one to a crystal that really has none."], "caution": "Some of these results are doubtful; see the notes after them.", "structure": {"cell": {"a": 7.196, "b": 7.512, "c": 10.401}, "sites": [["Cs", "4c", 0.0132, 0.25, 0.373], ["Fe", "4a", 0, 0, 0], ["Fe", "4c", 0.2161, 0.25, 0.7355], ["F", "4c", 0.0497, 0.25, 0.0438], ["F", "4c", 0.4538, 0.25, 0.8303], ["F", "8d", 0.142, 0.0213, 0.8442], ["F", "8d", 0.2244, 0.5611, 0.0911]], "relaxed_in": "r²SCAN+U (U = 2.5 eV on Fe)", "starting_structure": "a measured one from the Crystallography Open Database"}, "ground_state": {"method": "r²SCAN+U", "program": "dft", "energy_above_hull_meV_per_atom": 0, "magnetic_order": "antiferromagnetic"}, "notes_on_the_results": {"notes": ["Those differ slightly, which adds to the error of any difference between the runs, and can by itself fail a check.", "It was stopped before it finished."]}, "run_times": {"this_calculation": ["Drawing of randomly displaced supercells: 2 s on 4 vCPUs (AMD EPYC).", "PBEsol+U single point, 4 runs (36 atoms, spin-polarised): from 22 s (24 k-points) to 1.9 min (96 k-points) on 16 vCPUs, summing to 4.5 min.", "PBEsol+U search for the lowest filling of the orbitals (36 atoms, 4 k-points, spin-polarised, light settings): 3.4 min on 4 vCPUs (Intel Xeon).", "r²SCAN+U single point, 8 runs (spin-polarised): from 19 min (180 atoms, 4 k-points) to 19 h (180 atoms, 9 k-points) on 32 vCPUs, summing to 39 h.", "r²SCAN+U single point, 2 runs (spin-polarised): 19 min (108 atoms, 2×2×2 k-mesh) and 27 min (144 atoms, 4 k-points) on 16 vCPUs (AMD EPYC).", "r²SCAN+U single point, 25 runs (spin-polarised): from 80 s (144 atoms, 3 k-points) to 19 min (180 atoms, 3 k-points) on 16 vCPUs, summing to 2.0 h.", "r²SCAN+U single point (180 atoms, 4 k-points, spin-polarised): 6.6 min on 32 vCPUs (AMD EPYC).", "r²SCAN+U single point, with its SCF unconverged, 5 runs (180 atoms, spin-polarised): from 16 min (4 k-points) to 2.9 h (9 k-points) on 32 vCPUs, summing to 6.4 h.", "r²SCAN+U single point, with its SCF unconverged, 6 runs (spin-polarised): from 17 min to 94 min (both of those: 144 atoms, 4 k-points) on 16 vCPUs, summing to 3.6 h.", "PBEsol+U relaxation (36 atoms, 36 k-points, spin-polarised, 7 steps): 2.2 min on 16 vCPUs (Intel Xeon).", "PBEsol+U single point with band energies, 2 runs (36 atoms, 72 k-points, spin-polarised): 1.9 min (bands at 42 k-points) and 3.0 min (bands at 92 k-points) on 16 vCPUs (Intel Xeon).", "PBEsol+U DFPT permittivity and Born charges with their ground state (36 atoms, 72 k-points, 288-point k-mesh for the field's response in a reduced basis, spin-polarised): 23 min on 32 vCPUs (Intel Xeon).", "Together these used 1561 vCPU-hours."]}}